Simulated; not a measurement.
{"formula": "CoTaTe2", "space_group": "P2_1/c", "property": "magnetic ground state among collinear orders", "method": {"name": "r²SCAN+rVV10", "program": "dft", "known_error": "On metals of V to Ni other than oxides and halides in our tests, it told rightly whether a magnet has a net moment or is an antiferromagnet in 82 of 96, made strong magnets' net moments 14% too large on average, and gave moments to 13 of 22 that have no magnetic order. Its competing phases and elements may have used one too. Put on one zero, their energies agreed within 0.13 meV per atom in nine of ten, but about one magnetic run in fifty ended in another state."}, "notes": ["The moments are spins alone, and a site's is that within a sphere whose radius is about 0.4 of its atom's shortest bond.", "The values with spin–orbit coupling rest on a further run, with no atom moved and the spins started along c. All the others leave it out.", "A real form can lie above another if it is made at high pressure or temperature. DFT can also misrank two forms, as r²SCAN puts rutile above anatase, and hcp Co above bcc.", "r²SCAN+rVV10 can give a metal moments that are too large, or that the real one lacks, and can choose the wrong order."], "caution": "Some of these results are doubtful; see the notes after them.", "structure": {"cell": {"a": 8.257, "b": 6.297, "c": 7.77, "beta": 115.24}, "sites": [["Co", "4e", 0.1028, 0.1518, 0.0594], ["Ta", "4e", 0.0154, 0.525, 0.8114], ["Te", "4e", 0.2276, 0.7442, 0.6453], ["Te", "4e", 0.3103, 0.25, 0.9055]], "relaxed_in": "r²SCAN+rVV10", "starting_structure": "a measured one from the Crystallography Open Database"}, "values": {"magnetic_order": "antiferromagnetic", "kind_of_order_is_decided_in_this_method": true, "net_moment_μB_per_formula_unit": 0.0, "site_moments_μB": {"Co": [1.05, -1.05]}, "with_spin_orbit": {"sizes_of_spin_moments_μB": {"Co": 1.04}}, "without_it_on_the_same_k_points": {"sizes_of_spin_moments_μB": {"Co": 1.06}}, "list_of_orders": [{"order": "spins opposed in none of the Co–Co pairs at 2.48 Å, half at 4.11 Å, half at 6.57 Å and all at 7.17 Å", "energy_meV_per_magnetic_atom": -4.3}, {"order": "spins opposed in none of the Co–Co pairs at 2.48 Å, half at 4.11 Å, half at 6.57 Å and none at 7.17 Å", "energy_meV_per_magnetic_atom": -3.2}, {"order": "spins opposed in half of the Co–Co pairs at 2.48 Å, half at 4.11 Å, none at 6.57 Å and half at 7.17 Å", "energy_meV_per_magnetic_atom": -2.6}, {"order": "spins opposed in none of the Co–Co pairs at 2.48 Å, all at 4.11 Å, all at 6.57 Å and none at 7.17 Å", "energy_meV_per_magnetic_atom": -1.9}, {"order": "parallel spins", "energy_meV_per_magnetic_atom": 0}, {"order": "spins opposed in all of the Co–Co pairs at 2.48 Å, none at 4.11 Å, none at 6.57 Å and none at 7.17 Å", "energy_meV_per_magnetic_atom": 3.7}, {"order": "the ground state's order (spins opposed in all of the Co–Co pairs at 2.48 Å, none at 4.11 Å, all at 6.57 Å and all at 7.17 Å)", "energy_meV_per_magnetic_atom": 4.1}]}, "ground_state": {"method": "r²SCAN+rVV10", "program": "dft", "energy_above_hull_meV_per_atom": 83}, "notes_on_the_results": {"notes": ["By their coarse meshes of k-points, the list's energies can be several meV off.", "The crystal lies 83 meV per atom above another structure of this formula, one from Alexandria in space group P3m1.", "Spins are opposed in all of the Co–Co pairs at 2.46 Å. The spins form alternating (100) layers, 1.5 to 5.9 Å apart.", "This is the lowest state found from 21 collinear starts. The list's distances and energies, per Co, are from rougher runs with fewer k-points, on the structure relaxed from parallel spins. With the two compared states relaxed and with the full k-points, this state lies 21 meV per Co below parallel spins. The order that is lowest in the list has no final run to set against this one, so the pattern of the opposed spins is in doubt. The list leaves out further states, from −1.5 up.", "This order ends lower than in the list, after a relaxation that strains the crystal by up to 1.5% and shifts atoms by up to 0.06 Å."]}}